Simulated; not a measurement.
{"formula": "V12CrSi3", "space_group": "Pmmm", "property": "electric field gradients and quadrupole couplings", "method": {"name": "r²SCAN", "program": "dft", "known_error": "In our tests on 74 crystals, none a known magnet or with a U, 83 quadrupole couplings lay typically 10% from the measured ones, but small ones can be far off, and in four salts with nearly degenerate d orbitals Fe's Mössbauer splittings were mostly 1.6 to 3 times too large."}, "notes": ["The gradients are for atoms at rest. Vzz is the tensor's principal value of largest size. A coupling is the size of eQVzz/h, for the isotope's tabulated quadrupole moment Q (Stone, IAEA, INDC(NDS)-0833, 2021). A site's number counts its element's sites in the structure's order.", "The gradients are those of the magnetic state, whose order, uneven filling of the orbitals or slight distortion can give a site a gradient or an asymmetry that the structure's symmetry forbids. Where it makes a site's atoms differ, the largest is given. An NQR line leaves out the hyperfine field of that order, which would split it.", "The remaining notes are on the crystal's structure and ground state.", "r²SCAN puts the magnetic metals Cr, Fe and Co too low in energy beside many of their compounds, so one that has been made can seem unstable, most of all where that element is among its competing phases.", "r²SCAN can give a metal moments that are too large, or that the real one lacks, and can choose the wrong order."], "caution": "Some of these results are doubtful; see the notes after them.", "values": {"sites": {"V1": {"Vzz_1e21_V_per_m2": -3.81, "asymmetry": 0.69, "Vzz_axis": "along b", "isotope": "51V", "quadrupole_coupling_size_MHz": 4.8, "highest_NQR_line_MHz": 0.975}, "V2": {"Vzz_1e21_V_per_m2": 3.98, "asymmetry": 0.03, "Vzz_axis": "along a (towards a neighbouring V)", "isotope": "51V", "quadrupole_coupling_size_MHz": 5.01, "highest_NQR_line_MHz": 1.07}, "V3": {"Vzz_1e21_V_per_m2": 5.37, "asymmetry": 0.79, "Vzz_axis": "along c (towards a neighbouring V)", "isotope": "51V", "quadrupole_coupling_size_MHz": 6.76, "highest_NQR_line_MHz": 1.35}, "V4": {"Vzz_1e21_V_per_m2": 1.55, "asymmetry": 0.86, "Vzz_axis": "along c (towards a neighbouring V)", "isotope": "51V", "quadrupole_coupling_size_MHz": 1.94, "highest_NQR_line_MHz": 0.383}, "V5": {"Vzz_1e21_V_per_m2": 3.25, "asymmetry": 0.55, "Vzz_axis": "along b (towards a neighbouring V)", "isotope": "51V", "quadrupole_coupling_size_MHz": 4.08, "highest_NQR_line_MHz": 0.847}, "Cr": {"Vzz_1e21_V_per_m2": -1.01, "asymmetry": 0.05, "isotope": "53Cr", "quadrupole_coupling_size_MHz": 3.65, "highest_NQR_line_MHz": 1.82}, "Si1": {"Vzz_1e21_V_per_m2": 0.09, "asymmetry": 0.39}, "Si2": {"Vzz_1e21_V_per_m2": 0.12, "asymmetry": 0.49}}}, "structure": {"cell": {"a": 4.668, "b": 4.697, "c": 9.347}, "sites": [["V", "2i", 0.2534, 0, 0], ["V", "2j", 0.2523, 0, 0.5], ["V", "2r", 0, 0.5, 0.1216], ["V", "2r", 0, 0.5, 0.3724], ["V", "4v", 0.5, 0.2545, 0.2487], ["Cr", "1f", 0.5, 0.5, 0], ["Si", "1h", 0.5, 0.5, 0.5], ["Si", "2q", 0, 0, 0.2511]], "relaxed_in": "r²SCAN", "starting_structure": "a calculated one from the Alexandria database"}, "ground_state": {"method": "r²SCAN", "program": "dft", "energy_above_hull_meV_per_atom": 15, "magnetic_order": "ferrimagnetic"}, "notes_on_the_results": {"notes": ["By Löwdin's projections, V1's d orbitals hold 4.04 electrons, and dxy + dx²−y² − (dxz + dyz)/2 − dz² is +0.07, with z along the axis of Vzz; V2's d orbitals hold 4.08 electrons, and dxy + dx²−y² − (dxz + dyz)/2 − dz² is −0.13, with z along the axis of Vzz; V3's d orbitals hold 4.06 electrons, and dxy + dx²−y² − (dxz + dyz)/2 − dz² is −0.21, with z along the axis of Vzz. These counts move charge from anions to cations, so they compare only between sites with like neighbours, and to about 0.03 electron. A positive imbalance makes Vzz more positive, but uneven p orbitals, which aren't counted, often outweigh it.", "At Cr, Si1 and Si2, a coarser mesh of k-points may change the gradient by up to a quarter, or by 0.04 × 10²¹ V/m² where it is small.", "Where the asymmetry is near 1, Vzz's sign and axis say little."]}, "run_times": {"this_property": ["r²SCAN single point with electric field gradients, 2 runs (16 atoms, spin-polarised): 98 s (448 k-points) and 2.6 min (900 k-points) on 16 vCPUs (AMD EPYC).", "r²SCAN single point (16 atoms, 448 k-points, spin-polarised): 1.8 min on 16 vCPUs (AMD EPYC).", "Together these used 97 vCPU-minutes."]}}